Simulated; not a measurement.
{"formula": "MgMnO(PO4)", "space_group": "Cc", "property": "relaxed structure and formation energy", "method": {"name": "r²SCAN+U (U = 1.7 eV on Mn)", "program": "dft", "known_error": "On oxides and halides with a U in our tests, it missed measured formation enthalpies by 0.03 eV per atom and volumes by 1% on average. Its competing phases and elements may have used any of our builds. Put on one zero, their energies agreed within 0.13 meV per atom in nine of ten, but about one magnetic run in fifty ended in another state."}, "notes": ["A learned potential took the relaxation's first steps, and DFT finished it. No distortion of lower symmetry was looked for, except any that an order of spins or orbitals brings, so the crystal may be unstable against one.", "The hull is built from a list of measured and predicted phases of these elements, in the same method. Most of those were relaxed by a learned potential and then loosely by DFT, which in a few left the potential's cell as it was.", "The energies of the metals with a U, and of O₂, F₂ and Cl₂, each have a shift that is fitted to measured formation enthalpies.", "A label such as O1 counts that element's sites, in the structure's order.", "The formation energy is relative to hcp Mg, Mn's fitted energy, black P (measured enthalpies usually start from red P or else from white P, which lies higher) and O₂'s fitted energy.", "Our list of phases has no other structure of this formula, so none was compared.", "The relaxed crystal is itself among the listed phases, one from the Materials Project.", "Its gap is called direct or indirect in the zone of the magnetic cell, which is twice as large as the crystal's primitive cell and folds its bands.", "In our tests on oxides, the gap in r²SCAN with a U missed measured ones by 0.5 eV on average, and was about as often too wide as too narrow.", "r²SCAN+U can choose the wrong magnetic order, or give one to a crystal that really has none."], "caution": "Some of these results are doubtful; see the notes after them.", "structure": {"cell": {"a": 6.769, "b": 8.294, "c": 6.79, "beta": 113.69}, "sites": [["Mg", "4a", 0, 0.1823, 0], ["Mn", "4a", 0.0647, 0.4911, 0.7987], ["P", "4a", 0.0826, 0.1451, 0.5565], ["O", "4a", 0.0214, 0.2373, 0.7187], ["O", "4a", 0.0715, 0.4114, 0.0563], ["O", "4a", 0.1754, 0.2641, 0.4417], ["O", "4a", 0.2388, 0.0045, 0.668], ["O", "4a", 0.3898, 0.4501, 0.8932]], "relaxed_in": "r²SCAN+U (U = 1.7 eV on Mn)", "before_relaxation": {"source": "a calculated one from the Materials Project", "space_group": "Cc", "cell": {"a": 6.726, "b": 8.343, "c": 6.766, "beta": 114.02}, "sites": [["Mg", "4a", 0, 0.1843, 0], ["Mn", "4a", 0.0646, 0.489, 0.7937], ["P", "4a", 0.0825, 0.1432, 0.5536], ["O", "4a", 0.0242, 0.235, 0.7173], ["O", "4a", 0.0718, 0.4125, 0.0525], ["O", "4a", 0.1724, 0.2604, 0.4353], ["O", "4a", 0.2407, 0.0035, 0.6647], ["O", "4a", 0.3878, 0.4528, 0.892]]}}, "values": {"formation_energy_eV_per_atom": -2.556, "energy_above_hull_meV_per_atom": 46, "band_gap_eV": 1.48, "gap_is_direct": true, "least_direct_gap_eV": 1.48, "density_g_per_cm3": 3.62, "volume_Å3_per_atom": 10.91, "magnetic_order": "antiferromagnetic", "kind_of_order_is_decided_in_this_method": true, "net_moment_μB_per_formula_unit": 0.0, "dimensions_of_bonding": 3, "is_polar": true, "nearest_neighbours_Å": {"P–O": 1.53, "Mn–O": 1.85, "Mg–O": 1.96}, "neighbours": {"Mg": "6 O (5 at 1.96 to 2.20 and 1 at 2.83 Å) [3 more O at 3.24 to 3.33 Å]", "Mn": "6 O at 1.85 to 2.25 Å [MnO₆ octahedron, uneven bonds, angles 81 to 105°]", "P": "4 O (1 at 1.53, 1 at 1.54 and 2 at 1.55 Å)", "O1, O4 and O5": "1 P at 1.53 to 1.55 Å, 1 Mg at 2.02 to 2.20 Å and 1 Mn at 2.02 to 2.16 Å", "O2": "2 Mn at 1.85 Å and 1 Mg at 1.96 Å", "O3": "1 P at 1.54 Å, 2 Mg at 2.12 and 2.83 Å and 1 Mn at 2.25 Å"}, "shortest_distances_of_other_pairs_Å": {"Mg–P": 2.77, "Mg–Mn": 3.02, "Mn–Mn": 3.4, "Mg–Mg": 3.87}, "lowest_mixture_of_other_formulas": [{"formula": "Mg2P2O7", "space_group": "P2_1/c", "share_of_atoms": 0.458, "formation_energy_eV_per_atom": -2.866, "structure_is_from": "the Materials Project"}, {"formula": "Mn7O8(PO4)", "space_group": "I4_1/acd", "share_of_atoms": 0.278, "formation_energy_eV_per_atom": -2.173, "structure_is_by_analogy": true}, {"formula": "Mg3(PO4)2", "space_group": "P2_1/c", "share_of_atoms": 0.181, "formation_energy_eV_per_atom": -2.946, "structure_is_from": "the Materials Project"}, {"formula": "MnO2", "space_group": "P4_2/mnm", "share_of_atoms": 0.083, "formation_energy_eV_per_atom": -1.836, "structure_is_from": "the Materials Project"}], "energy_above_that_mixture_meV_per_atom": 46}, "notes_on_the_results": {"notes": ["Through its 6 O, Mg shares edges with 3 Mn and 1 P, and corners with 2 Mg (Mg–O–Mg 102°), 1 Mn and 3 P. Through its 6 O, Mn shares edges with 3 Mg, and corners with 1 Mg, 2 Mn (Mn–O–Mn 133°) and 4 P. Through its 4 O, P shares an edge with 1 Mg, and corners with 3 Mg and 4 Mn.", "Occupations of the d shells' natural orbitals, out of 1 for each spin, with U = 1.7 eV on Mn: Mn, majority 1.00, 0.99 × 3, 0.45 and minority 0.24, 0.12, 0.11, 0.07, 0.04.", "The electrons with a U may settle in several states, and this is the lowest that a search found in this cell."]}, "run_times": {"relaxation_and_ground_state": ["The learned potential PET-OMat, first guess at the structure, which DFT may not use (16 atoms): 14 s on 4 vCPUs (AMD EPYC).", "r²SCAN+U single point, 7 runs (spin-polarised): from 19 s (16 atoms, 64 k-points, light settings) to 31 s (16 atoms, 63 k-points) on 4 vCPUs (AMD EPYC), summing to 2.7 min.", "r²SCAN+U single point, 13 runs (spin-polarised): from 13 s (32 atoms, 32 k-points, light settings) to 69 s (32 atoms, 150 k-points) on 16 vCPUs (AMD EPYC), summing to 5.6 min.", "r²SCAN+U search for the lowest filling of the orbitals, 2 runs (spin-polarised, light settings): 16 s (16 atoms, 18 k-points) and 29 s (32 atoms, 8 k-points) on 4 vCPUs (AMD EPYC).", "r²SCAN+U relaxation, 2 runs (spin-polarised): 18 s (16 atoms, 63 k-points, 7 steps) and 32 s (32 atoms, 36 k-points, 5 steps) on 16 vCPUs (AMD EPYC).", "r²SCAN+U single point with band energies, 2 runs (32 atoms, 150 k-points, spin-polarised): 73 s (bands at 33 k-points) and 91 s (bands at 77 k-points) on 16 vCPUs (AMD EPYC).", "Together these used 2.7 vCPU-hours."]}}